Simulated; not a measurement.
{"formula": "TlSrVO4", "space_group": "P2_12_12_1", "property": "second-order optical susceptibility", "method": {"name": "r²SCAN perturbation theory to third order, for the electrons at low frequency with the ions held", "program": "The DFT code, with our own scripts for the figures over directions", "known_error": "In our tests on 17 crystals with gaps over 1.5 eV in r²SCAN, a main entry was typically 15% from the one measured with infrared light and at worst 3 times it, in NaNO₂, and small entries were far rougher."}, "notes": ["The response has local fields but no excitons, and keeps r²SCAN's own gap, which is about 3.5 eV on its k-mesh, though a mesh can miss the band edges.", "d is half of χ⁽²⁾, in Voigt's notation with x, y and z along a, b and c. Symmetry, and Kleinman's at low frequency, gives the entries that aren't listed, and all change sign in the inverted crystal.", "A powder's d is Kurtz and Perry's root mean square over orientations, which ignores phase matching. The largest d is a size, without its sign.", "Miller's ratio is the powder's d over the cube of the mean linear susceptibility.", "The tests that give the known error had no compound of Tl.", "The values leave out spin–orbit coupling.", "The remaining notes are on the crystal's structure and ground state.", "In our tests on thirteen oxides of pentavalent V, the gap in r²SCAN was from 13% narrower than the measured one to 30% wider, and more often wider."], "values": {"powder_d_pm_per_V": 0.12, "largest_d_with_pump_and_harmonic_polarised_alike_pm_per_V": 0.16, "light_polarised_for_that_d": "at θ = 55° from z and φ = 45° from x", "d_pm_per_V": {"d14": 0.14}, "refractive_indices_for_light_polarised": {"along a": 2.042, "along b": 2.081, "along c": 2.012}, "miller_ratio_pm_per_V": 0.004}, "structure": {"cell": {"a": 5.863, "b": 7.572, "c": 10.01}, "sites": [["Tl", "4a", 0.0211, 0.0857, 0.422], ["Sr", "4a", 0.0234, 0.2508, 0.7949], ["V", "4a", 0.0155, 0.5319, 0.418], ["O", "4a", -0.001, 0.4486, 0.5776], ["O", "4a", 0.069, 0.7517, 0.4357], ["O", "4a", 0.238, 0.9923, 0.1643], ["O", "4a", 0.2459, 0.4504, 0.3329]], "relaxed_in": "r²SCAN", "starting_structure": "a measured one from the Crystallography Open Database"}, "ground_state": {"method": "r²SCAN", "program": "dft", "energy_above_hull_meV_per_atom": 0, "magnetic_order": "none"}, "run_times": {"this_property": ["r²SCAN DFPT Raman tensors and χ⁽²⁾ with their ground state (28 atoms, 12 k-points, 36-point k-mesh for the density and further k-points of its own for the field's response): 4.2 min on 16 vCPUs (Intel Xeon)."]}}